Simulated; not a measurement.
{"formula": "LaFe2Ge2", "space_group": "I4/mmm", "property": "magnetic ordering temperature, exchange couplings and magnons", "method": {"name": "r²SCAN linear response, with a classical Monte Carlo", "program": "The DFT code and UppASD 6.0.2"}, "notes": ["These values belong to the calculated collinear order, which may well not be the real one, and another order would have others.", "The spins are turned slightly, with all the electrons free to relax, and the energy is mapped on E = −Σ J e·e over pairs of unit vectors, so a positive J favours parallel spins.", "The Curie–Weiss temperature is much rougher than an ordering temperature, and can have the wrong sign where couplings compete.", "A coupling's neighbours are the number of such pairs that an atom of its first site has, on average.", "The remaining notes are on the crystal's structure and ground state.", "r²SCAN puts the magnetic metals Cr, Fe and Co too low in energy beside many of their compounds, so one that has been made can seem unstable, most of all where that element is among its competing phases.", "r²SCAN can give a metal moments that are too large, or that the real one lacks, and can choose the wrong order."], "caution": "Some of these results are doubtful; see the notes after them.", "structure": {"cell": {"a": 4.085, "c": 10.977}, "sites": [["La", "2a", 0, 0, 0], ["Fe", "4d", 0, 0.5, 0.25], ["Ge", "4e", 0, 0, 0.3788]], "relaxed_in": "r²SCAN", "starting_structure": "a calculated one from the Materials Project"}, "values": {"curie_temperature_K": 664, "mean_field_temperature_K": 1130, "curie_weiss_temperature_K": 1130, "model_keeps_the_order": true, "magnon_bandwidth_meV": 473, "mean_spins_with_what_they_induce_μB": {"Fe": 2.71}, "chief_couplings": [{"pair": "Fe–Fe", "distance_Å": 2.89, "neighbours": 4, "J_meV": 72.8}, {"pair": "Fe–Fe", "distance_Å": 4.09, "neighbours": 4, "J_meV": -9.8}, {"pair": "Fe–Fe", "distance_Å": 5.78, "neighbours": 4, "J_meV": 10.4}, {"pair": "Fe–Fe", "distance_Å": 6.2, "neighbours": 8, "J_meV": -2.5}, {"pair": "Fe–Fe", "distance_Å": 6.84, "neighbours": 8, "J_meV": 4.8}]}, "ground_state": {"method": "r²SCAN", "program": "dft", "energy_above_hull_meV_per_atom": 43, "magnetic_order": "ferromagnetic"}, "notes_on_the_results": {"notes": ["In this calculation it is a metal.", "All of one atom's couplings add up to: Fe +291 meV. The model fades them out between 12 and 24 Å, and each sum is of the faded ones, though the chief couplings are given whole.", "In the model this order is stable against every small turn, so no spiral, canting or other order lies lower.", "Couplings that oppose this order cancel 31% of those that favour it. The Monte Carlo's figure is sensitive to errors in that share.", "The magnons are from linear spin-wave theory without anisotropy, and the stiffness D of ħω = Dq² is 365 meV Å², the geometric mean of three principal values that run from 170 to 540. That is an exchange stiffness A of 8.6 pJ/m. But the long waves depend too much on distant couplings for that to be given as a value. The higher magnons would be broadened by the electrons' spin flips.", "The response is on a k-mesh of 1,125 points, with a smearing of 0.1 eV.", "A metal's distant couplings converge slowly. In our test on 142 metals of up to 16 atoms, by the force theorem, a k-mesh 1.5 times as fine, with the couplings faded out by 36 Å, changed the mean-field temperature by a median 1%. It changed those stiffnesses and magnon speeds that we would give as values by a median 3%, and one in ten by over 14%, and it reversed the order's stability against small turns in 9 of the metals."]}, "run_times": {"this_property": ["r²SCAN single point (5 atoms, 147 k-points, spin-polarised, light settings): 23 s on 4 vCPUs (Intel Xeon).", "r²SCAN single point with exchange couplings (5 atoms, 1,125 k-points, spin-polarised): 15 min on 4 vCPUs (Intel Xeon).", "UppASD, classical Heisenberg Monte Carlo temperature scan with the model's ground state and spin waves (2 spins and 1,300 couplings per cell, supercells of some thousands of spins): 5.9 min on 4 vCPUs (AMD EPYC).", "Together these used 84 vCPU-minutes."]}}